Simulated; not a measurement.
{"property": "formation energy and charge levels of a defect in a 2D semiconductor or insulator", "host": "monolayer MoS₂ (2H) under 2% biaxial compression", "formula": "MoS2", "defect": "Ta on a site of Mo", "symbol": "Ta_Mo", "series": ["Atoms on a site of Mo, in monolayer MoS₂ under 2% biaxial compression, with what is put in changing", "Ta_Mo in monolayer MoS₂, with the biaxial strain changing"], "method": "Plane-wave PAW DFT in our DFT code, on a free-standing monolayer that repeats only in its plane, with no symmetry and no vibrations. r²SCAN+rVV10 made 56 rough relaxations in a cell of 48 sites at one k-point, from different sites, remade bonds, random moves and net spins, and from the lowest neutral shapes among 120 relaxations in the learned potential PET-MAD and in another. r²SCAN+rVV10 relaxed the lowest few at each charge in the main cell of 108 sites at Γ, and HSE06, which has no dispersion here, relaxed the lowest few of those, and each charge's shape at the next. r²SCAN+rVV10 also tried HSE06's lowest. rev-vdW-DF2 relaxed only r²SCAN+rVV10's lowest, or failing that HSE06's. Each of these three functionals has its own lattice, which is strained and held. Forces were brought under 0.025 eV/Å. The charges from −2 to +2 were tried. The screened hybrid is a single point on HSE06's structure. It is r²SCAN with a share of exact exchange that follows the sheet's calculated screening, from 6% at short range to 100% at long range. Spin–orbit coupling is only in the values that name it, which are single points with any moment along the normal. Each listed charge's lowest state in the main cell was tested by our DFT code's search for lower electronic states. A charged cell is corrected to a lone defect by our own form of the dielectric-slab correction (after Komsa and others, Phys. Rev. X 4, 031044), with r²SCAN+rVV10's static polarisabilities and the far atoms' potentials.", "lab_check_and_known_error": "This kind missed its lab check for levels, sites and ionisation energies, and passed it for the type of doping. The levels were measured by tunnelling in Mo and W dichalcogenides on substrates, while these sheets are free, and are themselves uncertain by 0.1 to 0.35 eV. With spin–orbit shifts added, HSE06's one-electron levels missed 21 measured depths by 0.30 eV on average (14% of the gap, against a mark of 10%), mostly by being shallower, and ordered 87% of clearly different pairs rightly. Its charge transition levels missed 12 by 0.29 eV (15%), the screened hybrid's by 0.27 (14%), and both ordered only 55% rightly. HSE06 had the measured type of doping in 24 of 26 cases, and the site, shape or spin in 10 of 14, some of them measured on thicker crystals, and two hosts' ionisation energies missed by 3% on average. Before doubtful measurements were set aside those were 25 of 29, 10 of 15 and, for three hosts, 6%. No formation energy was checked against a measurement. In r²SCAN+rVV10, and mostly in Mo and W dichalcogenides, a cell about twice as large moved formation energies and levels by 0.02 eV on average (under 1% of the mean energy or gap), though a shallow carrier's can move by 0.2. In that functional VASP repeated 49 formation energies to 0.02 eV on average (0.7% of their mean size), and 99 levels to under 0.01 eV (0.3% of the gap). In 59 cases from across this kind, a search with three times the starts found an HSE06 state that was over 0.1 eV lower (4% of a typical gap) at 10 of 195 charges, by up to 0.85 eV, though at none in a Mo or W dichalcogenide.", "definitions": "A defect counts as named while its guests stay near their sites and no other atom leaves its own by most of a bond. Other defects of the same atoms, such as swaps, weren't searched in full. Charge transition levels are thermodynamic, between the lowest shapes and spins found at each charge, and include the weakly screened energy of charging a sheet in vacuum. Of the band gaps, only the screened hybrid's and G₀W₀'s have that energy too, so a level just beyond another method's edge (a negative depth) can be inside a free sheet's gap. The screened hybrid's depths can be a few tenths of an eV too large, as its gap is mostly wider than G₀W₀'s and lacks spin–orbit coupling. A substrate or a dielectric would narrow the gap, and make donors and acceptors shallower. A carrier spreads over the cell if its mean weight on the outer half of the atoms is over 60% of that on all. A charge that is only such a carrier isn't counted, and a method that doesn't hold a charge has no value for its levels. A defect that is positive at mid-gap acts as a donor, and one that is negative as an acceptor, while a neutral one may still be a deep trap. There two charges are given where a level lies within 0.1 eV, and a neutral defect's spread carrier counts as given up. The screening length is 2π times the in-plane polarisability. One-electron levels are Kohn–Sham eigenvalues above that method's valence band, aligned by the far atoms with no charge correction. They're among the ten bands on either side of the last filled one, less those that spread over the cell. Without spin or spin–orbit coupling each holds two electrons. HSE06's solid reservoirs have r²SCAN+rVV10's cells, which are scaled to its own minimum unless they hold layers, chains or molecules. In a limit that is rich in one of the host's elements, the monolayer sets the other's, and no further compound is considered. A method in which the monolayer is unstable against its elements has no such limits. Heights count from the bent sheet, and nearest atoms are in Å from the defect's middle, with z along the normal. Moments are Hirshfeld's. A small v is a vacancy.", "notes": ["Ta_Mo(+1) has another spin within 0.05 eV in HSE06, so its spin is undecided.", "At the charge +2, HSE06 didn't hold a further hole at the defect.", "At the charge -2, r²SCAN+rVV10 didn't hold a further electron at the defect.", "In the screened hybrid the charge +1 is stable over less than 0.15 eV, which is within the method's error."], "host_values": {"lattice_constants_Å": {"HSE06": [3.087], "r²SCAN+rVV10": [3.109], "rev-vdW-DF2": [3.107]}, "bonds_in_HSE06_Å": {"Mo–S": [2.37]}, "band_gap_eV": {"HSE06": 2.5, "screened hybrid": 3.01, "r²SCAN+rVV10": 2.03, "rev-vdW-DF2": 1.81, "r²SCAN+rVV10 with spin–orbit coupling": 1.92}, "valence_band_from_the_vacuum_eV": {"HSE06": -6.28, "screened hybrid": -6.58, "r²SCAN+rVV10": -6.1, "rev-vdW-DF2": -6.07, "r²SCAN+rVV10 with spin–orbit coupling": -6.03}, "static_screening_length_in_r²SCAN+rVV10_Å": 41.1, "formation_energy_eV_per_formula_unit": {"HSE06": -2.88, "r²SCAN+rVV10": -2.73, "rev-vdW-DF2": -2.64}}, "formation_energy_when_neutral_eV": {"from bcc Ta and bcc Mo": {"HSE06": -0.07, "r²SCAN+rVV10": -0.12, "rev-vdW-DF2": -0.04}, "on the two limits": "They are lower bounds, since a guest's own compounds with the host's elements may form first, which can raise them by several eV.", "Mo-rich, with Ta from bcc Ta": {"HSE06": -0.07, "r²SCAN+rVV10": -0.12, "rev-vdW-DF2": -0.04}, "S-rich, with Ta from bcc Ta": {"HSE06": -2.95, "r²SCAN+rVV10": -2.86, "rev-vdW-DF2": -2.68}}, "charge_with_the_Fermi_level_at_mid_gap": {"HSE06": "-1", "screened hybrid": "-1", "r²SCAN+rVV10": "-1", "rev-vdW-DF2": "-1"}, "charges_stable_within_the_gap": {"HSE06": [0, -1], "screened hybrid": [1, 0, -1]}, "charge_transition_levels": [{"transition": "(+1/0)", "caution": "Some of these results are doubtful; see the notes after them.", "from_the_vacuum_eV": {"HSE06": -6.51, "screened hybrid": -6.49, "r²SCAN+rVV10": -6.37}, "above_the_valence_band_eV": {"HSE06": -0.23, "screened hybrid": 0.09, "r²SCAN+rVV10": -0.27}, "below_the_conduction_band_eV": {"HSE06": 2.73, "screened hybrid": 2.93, "r²SCAN+rVV10": 2.3}, "notes_on_the_results": {"caution": ["The defect overlaps its images, so this value depends on the cell's size. In r²SCAN+rVV10 it moves by -0.14 eV from Γ to the zone's boundary."]}}, {"transition": "(0/-1)", "from_the_vacuum_eV": {"HSE06": -5.67, "screened hybrid": -5.65, "r²SCAN+rVV10": -5.59, "rev-vdW-DF2": -5.58, "r²SCAN+rVV10 with spin–orbit coupling": -5.56}, "above_the_valence_band_eV": {"HSE06": 0.62, "screened hybrid": 0.93, "r²SCAN+rVV10": 0.51, "rev-vdW-DF2": 0.48, "r²SCAN+rVV10 with spin–orbit coupling": 0.47}, "below_the_conduction_band_eV": {"HSE06": 1.88, "screened hybrid": 2.09, "r²SCAN+rVV10": 1.52, "rev-vdW-DF2": 1.33, "r²SCAN+rVV10 with spin–orbit coupling": 1.45}}], "agreement_of_the_methods": "HSE06, r²SCAN+rVV10 and rev-vdW-DF2 all put the formation energy from the elements within 0.15 eV of zero. HSE06, screened hybrid, r²SCAN+rVV10 and rev-vdW-DF2 agree on its charge at mid-gap. From the vacuum, the 3 functionals' (+1/0) levels span 0.14 eV, or 6% of HSE06's gap. From the vacuum, the 4 functionals' (0/-1) levels span 0.09 eV, or 4% of HSE06's gap.", "states": [{"charge": 1, "method": "HSE06", "net_spin_μB": 2, "structure": "One Ta lies 0.05 Å sideways from a site of Mo, with 6 S at 2.41 (×4) and 2.44 (×2) Å and 6 Mo at 3.07 (×2), 3.14 (×2) and 3.18 (×2) Å.", "largest_moments_μB": ["Mo 0.24", "Mo 0.24", "Mo 0.22", "Mo 0.22", "Ta 0.21"], "Bader_charges_e": ["Ta +1.88"], "one_electron_levels_in_the_gap_eV": {"HSE06": ["2.31: up, empty, 61% on Mo, 39% on S", "0.33: down, empty, 64% on Mo, 29% on S, 7% on Ta", "0.36: down, empty, 54% on Mo, 35% on S, 12% on Ta"]}, "charge_correction_eV": 0.75, "nearest_atoms": ["Ta 0.00 0.00 0.00", "S -1.63 -0.94 1.56", "S -1.63 -0.94 -1.56", "S -0.05 1.81 1.59", "S -0.05 1.81 -1.59", "S 1.55 -0.95 1.59", "S 1.55 -0.95 -1.59", "Mo 3.07 -0.02 0.00", "Mo 1.52 2.67 0.00", "Mo -3.18 -0.04 0.00", "Mo -1.63 -2.74 0.00", "Mo -1.60 2.71 0.00", "Mo 1.54 -2.74 0.00"], "next_states_found": [{"higher_by_eV": {"HSE06": 0.01}, "net_spin_μB": 0, "structure": "One Ta lies on a site of Mo, with 6 S at 2.41 (×4) and 2.44 (×2) Å and 6 Mo at 3.07 (×2), 3.14 (×2) and 3.18 (×2) Å. Its moments are opposed (a broken-symmetry state), so this isn't a true gap between multiplets."}]}, {"charge": 0, "method": "HSE06", "net_spin_μB": 1, "structure": "One Ta lies 0.05 Å sideways from a site of Mo, with 6 S at 2.40 (×2) and 2.43 (×4) Å and 6 Mo at 3.06 (×2), 3.11 (×2) and 3.18 (×2) Å.", "largest_moments_μB": ["Mo 0.24", "Mo 0.24", "Ta 0.11"], "Bader_charges_e": ["Ta +1.86"], "one_electron_levels_in_the_gap_eV": {"HSE06": ["2.38: up, empty, 56% on Mo, 44% on S", "0.50: down, empty, 57% on Mo, 33% on S, 10% on Ta"], "r²SCAN+rVV10 with spin–orbit coupling": ["0.15: empty"]}, "nearest_atoms": ["Ta 0.00 0.00 0.00", "S 1.54 -0.89 1.61", "S 1.54 -0.89 -1.60", "S -1.63 -0.88 -1.57", "S -0.05 1.85 -1.57", "S -0.05 1.85 1.58", "S -1.63 -0.89 1.58", "Mo 1.50 -2.67 0.00", "Mo 3.06 0.03 0.00", "Mo 1.52 2.71 0.00", "Mo -1.59 -2.68 0.00", "Mo -1.59 2.76 0.00", "Mo -3.18 0.00 0.00"]}, {"charge": -1, "method": "HSE06", "net_spin_μB": 0, "structure": "One Ta lies on a site of Mo, with 6 S at 2.42 Å and 6 Mo at 3.11 Å.", "Bader_charges_e": ["Ta +1.84"], "one_electron_levels_in_the_gap_eV": {"HSE06": ["0.13 (×2): filled, 68% on Mo, 28% on S"], "r²SCAN+rVV10 with spin–orbit coupling": ["0.14 (×2): filled"]}, "charge_correction_eV": 0.8, "nearest_atoms": ["Ta 0.00 0.00 0.00", "S 0.00 1.82 1.59", "S 0.00 1.82 -1.59", "S 1.58 -0.91 1.59", "S -1.58 -0.91 1.59", "S -1.58 -0.91 -1.59", "S 1.58 -0.91 -1.59", "Mo -1.55 2.69 0.00", "Mo 1.56 -2.69 0.00", "Mo 1.55 2.69 0.00", "Mo -3.11 0.00 0.00", "Mo 3.11 0.00 0.00", "Mo -1.56 -2.69 0.00"]}], "run_times": ["r²SCAN+rVV10 single point in our DFT code (48 atoms): 12 s on 4 vCPUs (AMD EPYC).", "r²SCAN+rVV10 rough relaxations of the search, up to eight in turn, in our DFT code, 15 runs (48 atoms): 43 to 1,269 s each on 4 vCPUs (AMD EPYC 9755).", "relaxations with a learned potential, and not DFT (48 atoms): 3 s on one shared H100.", "relaxations with the learned potential PET-MAD, and not DFT (48 atoms): 103 s on 16 vCPUs (AMD EPYC).", "r²SCAN+rVV10 single point in our DFT code, 5 runs (108 atoms): 25 to 123 s each on 16 vCPUs (AMD EPYC, Intel Xeon 6975P-C).", "r²SCAN+rVV10 relaxation in our DFT code, 7 runs (108 atoms): 50 to 191 s each on 16 vCPUs (AMD EPYC 9755, Intel Xeon 6975P-C, Intel Xeon Platinum 8488C).", "HSE06 single point in our DFT code (108 atoms): 11 s on one H200.", "HSE06 relaxation in our DFT code, 5 runs (108 atoms): 14 to 23 s each on one H100.", "HSE06 search for a lower electronic state in our DFT code, 3 runs (108 atoms): 30 to 39 s each on one H100.", "r²SCAN+rVV10 search for a lower electronic state in our DFT code, 4 runs (108 atoms): 268 to 775 s each on 16 vCPUs (AMD EPYC 9755, Intel Xeon 6975P-C).", "screened hybrid single point in our DFT code (108 atoms): 22 s on one H200.", "screened hybrid single point with a search for a lower electronic state in our DFT code, 3 runs (108 atoms): 33 to 93 s each on one H100.", "rev-vdW-DF2 single point in our DFT code (108 atoms): 20 s on 16 vCPUs (AMD EPYC).", "rev-vdW-DF2 relaxation with a search for a lower electronic state in our DFT code, 3 runs (108 atoms): 65 to 199 s each on 16 vCPUs (AMD EPYC 9755, Intel Xeon 6975P-C).", "r²SCAN+rVV10 spin–orbit single point in our DFT code (108 atoms): 13 s on one H200.", "r²SCAN+rVV10 spin–orbit single point with a search for a lower electronic state in our DFT code, 3 runs (108 atoms): 17 to 32 s each on one H100."]}